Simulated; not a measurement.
{"formula": "GdV(PO4)2", "space_group": "C2", "property": "magnetic ground state among collinear orders", "method": {"name": "r²SCAN+U (U = 1 eV on V)", "program": "dft", "known_error": "On oxides and halides with a U in our tests, it told rightly whether a magnet has a net moment or is an antiferromagnet in 158 of 184, missed measured ordered moments by 0.3 μB on average, and gave an order to 10 of 11 that really have none. Its competing phases and elements may have used any of our builds. Put on one zero, their energies agreed within 0.13 meV per atom in nine of ten, but about one magnetic run in fifty ended in another state."}, "notes": ["The moments are spins alone, and a site's is that within a sphere whose radius is about 0.4 of its atom's shortest bond.", "In our tests on oxides, the gap in r²SCAN with a U missed measured ones by 0.5 eV on average, and was about as often too wide as too narrow."], "caution": "Some of these results are doubtful; see the notes after them.", "values": {"magnetic_order": "antiferromagnetic", "kind_of_order_is_decided_in_this_method": false, "net_moment_μB_per_formula_unit": 0.0, "site_moments_μB": {"Gd": [6.88, -6.88], "V": [1.51, -1.51]}, "list_of_orders": [{"order": "the ground state's order (spins opposed in half of the V–V pairs at 4.69 Å, none at 7.04 Å, all of the Gd–V pairs at 3.53 Å and half at 5.64 Å)", "energy_meV_per_magnetic_atom": -1.9}, {"order": "spins opposed in all of the V–V pairs at 4.69 Å, none at 7.04 Å, all of the Gd–V pairs at 3.53 Å and none at 5.64 Å", "energy_meV_per_magnetic_atom": -1.9}, {"order": "Gd opposed to V (spins opposed in none of the V–V pairs at 4.69 Å, none at 7.04 Å, all of the Gd–V pairs at 3.53 Å and all at 5.64 Å)", "energy_meV_per_magnetic_atom": -1.7}, {"order": "parallel spins", "energy_meV_per_magnetic_atom": 0}]}, "structure": {"cell": {"a": 7.796, "b": 5.219, "c": 7.044, "beta": 92.73}, "sites": [["Gd", "2a", 0, 0, 0], ["V", "2b", 0, 0.9511, 0.5], ["P", "4c", 0.134, 0.4455, 0.2704], ["O", "4c", 0.0047, 0.2206, 0.2905], ["O", "4c", 0.0406, 0.7072, 0.2652], ["O", "4c", 0.2118, 0.3939, 0.0776], ["O", "4c", 0.2418, 0.9378, 0.5578]], "relaxed_in": "r²SCAN+U (U = 1 eV on V)", "starting_structure": "a calculated one from the Alexandria database"}, "ground_state": {"method": "r²SCAN+U", "program": "dft", "energy_above_hull_meV_per_atom": 32}, "notes_on_the_results": {"notes": ["By their coarse meshes of k-points, the list's energies can be several meV off.", "The magnetic order is undecided, since the lowest states are too close to rank with confidence. One of them has a net moment of 5.0 μB per formula unit, and the values are for another. V spins are opposed in half of the V–V pairs at 4.69 Å and in all at 5.22 Å. Gd spins are opposed in half of the Gd–Gd pairs at 4.69 Å and in all at 5.22 Å.", "This is the lowest state found from ten collinear starts. The list's distances and energies, per Gd or V atom, are from rougher runs with fewer k-points, on the structure relaxed from parallel spins. With the full k-points, and relaxed only where that promised a gain, this state lies 1.9 meV per Gd or V atom below parallel spins. Relaxing this order promised next to no gain, so its structure is the one to which the parallel start relaxed. The gap depends on the order: in r²SCAN+U and on the same k-points, another state, with a net moment of 5.0 μB per formula unit, has a gap that is 0.05 eV narrower. The list leaves out further states, from −1.2 up.", "The electrons with a U may settle in several states, and this is the lowest that a search found in this cell."]}}